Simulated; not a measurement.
{"formula": "K3CdPu2O9", "space_group": "P-3m1", "property": "magnetic ground state among collinear orders", "method": {"name": "r²SCAN", "program": "dft", "known_error": "On compounds of Ce, Yb and the actinides in our tests, it told rightly whether a magnet has a net moment or is an antiferromagnet in 29 of 41, and gave moments to 30 of 43 that have no magnetic order."}, "notes": ["The moments are spins alone, and a site's is that within a sphere whose radius is about 0.4 of its atom's shortest bond.", "A label such as O2 counts that element's sites, in the structure's order.", "The values with spin–orbit coupling rest on a further run, with no atom moved and the spins started along c. All the others leave it out. A small change in an actinide's spin doesn't show that the coupling matters little.", "A partly filled 5f shell has several states in r²SCAN, and a calculation can end in one that is up to 0.1 eV per atom above the lowest, with another gap and another ranking of the magnetic orders.", "The moments on plutonium are the spins alone, without the orbital moment, which opposes the spin and is usually as large or larger. The real moments on plutonium, and their order, may be quite different, or they may vanish.", "The fillings of the 5f orbitals in these states weren't compared, so some of the difference between them may not be a coupling of the spins.", "r²SCAN puts the filled 5f levels of plutonium too high and the empty ones too low, so the real gap may be much wider than r²SCAN's, as it was by 1.5 to 2 eV in our tests of three dioxides.", "With spin–orbit coupling a gap in r²SCAN is usually too narrow, so it needn't be nearer the real one than the gap without."], "caution": "Some of these results are doubtful; see the notes after them.", "structure": {"cell": {"a": 5.972, "c": 7.346}, "sites": [["K", "1a", 0, 0, 0], ["K", "2d", "1/3", "2/3", 0.3446], ["Cd", "1b", 0, 0, 0.5], ["Pu", "2d", "1/3", "2/3", 0.8329], ["O", "3e", 0.5, 0, 0], ["O", "6i", 0.1774, 0.8226, 0.6819]], "relaxed_in": "r²SCAN", "starting_structure": "a calculated one from the Alexandria database"}, "values": {"magnetic_order": "ferrimagnetic", "kind_of_order_is_decided_in_this_method": true, "net_moment_μB_per_formula_unit": 1.0, "magnetisation_T": 0.051, "site_moments_μB": {"Pu": [2.01, -1.15], "O2": [0.07, -0.09]}, "with_spin_orbit": {"sizes_of_spin_moments_μB": {"Pu": {"from": 1.06, "to": 1.82}}, "net_spin_moment_μB_per_formula_unit": 0.9}, "without_it_on_the_same_k_points": {"sizes_of_spin_moments_μB": {"Pu": {"from": 1.15, "to": 2.01}}, "net_spin_moment_μB_per_formula_unit": 1.0}, "list_of_orders_from_another_structure_or_filling": [{"order": "the ground state's order (spins opposed in all of the Pu–Pu pairs at 4.23 Å, none at 5.96 Å, 1/3 at 5.98 Å and all at 6.00 Å)", "energy_meV_per_magnetic_atom": -25}, {"order": "spins opposed in all of the Pu–Pu pairs at 4.23 Å, none at 5.96 Å, none at 5.98 Å and none at 6.00 Å", "energy_meV_per_magnetic_atom": -23}, {"order": "spins opposed in 2/3 of the Pu–Pu pairs at 4.23 Å, none at 5.96 Å, all at 5.98 Å and none at 6.00 Å", "energy_meV_per_magnetic_atom": -18.9}, {"order": "spins opposed in 2/3 of the Pu–Pu pairs at 4.23 Å, all at 5.96 Å, half at 5.98 Å and all at 6.00 Å", "energy_meV_per_magnetic_atom": -18.6}, {"order": "parallel spins", "energy_meV_per_magnetic_atom": 0}]}, "ground_state": {"method": "r²SCAN", "program": "dft", "energy_above_hull_meV_per_atom": 36}, "notes_on_the_results": {"notes": ["By their coarse meshes of k-points, the list's energies can be several meV off.", "The runs in the list of orders had another structure, spin state or filling of the orbitals than the ground state, so their energies don't measure the coupling of its spins.", "Spins are opposed in all of the Pu–Pu pairs at 4.23 Å and in 1/3 at 5.98 Å. The pairs that O bridges at over 140° are Pu–O–Pu at 4.23 Å (180°), all opposed.", "This is the lowest state found from 21 collinear starts. The list's distances and energies, per Pu, are from rougher runs with fewer k-points, on one structure close to the final one. With the two compared states relaxed and with the full k-points, this state lies 25 meV per Pu below parallel spins. The list leaves out further states, from −18.2 up.", "Parallel spins gain 78 meV per Pu on leaving the crystal's symmetry, under which the electrons share a degenerate level's orbitals equally. That comes from filling some of those orbitals rather than others, together with the distortion, and mostly from the filling if the atoms hardly move. The comparison of the orders allows for it.", "Spin–orbit coupling, which the search of orders leaves out, splits an f shell's levels by itself, so the real crystal may gain nothing by distorting.", "A distortion to a lower symmetry strains the crystal by up to 0.3% and shifts atoms by up to 0.06 Å, which is averaged out in the structure that is given. Before that averaging, half of Pu has 6 O at 1.96 to 2.19 Å and half has 6 O (3 at 1.95, 1 at 2.05 and 2 at 2.07 Å)."]}}